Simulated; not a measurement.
{"formula": "LaMg4Pt", "space_group": "Pmma", "property": "relaxed structure and formation energy", "method": {"name": "r²SCAN", "program": "our DFT code", "known_error": "On alloys and other crystals with few anions or none in our tests, it missed measured formation enthalpies by 0.05 eV per atom and volumes by 1.5% on average. Its competing phases and elements may have used any of our builds. Put on one zero, their energies agreed within 0.13 meV per atom in nine of ten, but about one magnetic run in fifty ended in another state."}, "notes": ["A learned potential took the relaxation's first steps, and DFT finished it. No distortion of lower symmetry was looked for, except any that an order of spins or orbitals brings, so the crystal may be unstable against one.", "The values with spin–orbit coupling rest on a further run, with no atom moved. All the others leave it out. In our tests on six compounds, our DFT code and VASP differed by 0.01 eV per atom on average in the coupling's effect on the formation energy.", "The hull is built from a list of measured and predicted phases of these elements, in the same method. Most of those were relaxed by a learned potential and then loosely by DFT, which in a few left the potential's cell as it was.", "In our tests the cohesive energies of 22 transition metals missed by 0.4 eV per atom on average, and a compound carries its elements' errors in proportion.", "The states at the Fermi level are averaged over about 0.1 eV.", "A label such as Mg1 counts that element's sites, in the structure's order.", "The formation energy is relative to double hcp La, hcp Mg and fcc Pt.", "Our list of phases has no other structure of this formula, so none was compared."], "structure": {"cell": {"a": 8.705, "b": 4.305, "c": 7.572}, "sites": [["La", "2e", 0.25, 0, 0.4051], ["Mg", "2a", 0, 0, 0], ["Mg", "2f", 0.25, 0.5, 0.039], ["Mg", "4j", 0.0648, 0.5, 0.7044], ["Pt", "2e", 0.25, 0, 0.7955]], "relaxed_in": "r²SCAN", "before_relaxation": {"source": "a guess, made by putting other elements into a known structure and scaling its cell", "space_group": "Pmma", "cell": {"a": 8.81, "b": 4.256, "c": 7.59}, "sites": [["La", "2e", 0.25, 0, 0.401], ["Mg", "2a", 0, 0, 0], ["Mg", "2f", 0.25, 0.5, 0.0443], ["Mg", "4j", 0.0602, 0.5, 0.7007], ["Pt", "2e", 0.25, 0, 0.7971]]}}, "values": {"formation_energy_eV_per_atom": -0.494, "energy_above_hull_meV_per_atom": 20, "cohesive_energy_eV_per_atom": 3.24, "band_gap_eV": 0.0, "states_at_fermi_level_per_eV_per_atom": 0.69, "unenhanced_sommerfeld_coefficient_mJ_per_K2_per_mol_of_atoms": 1.63, "density_g_per_cm3": 5.05, "volume_Å3_per_atom": 23.64, "magnetic_order": "none", "formation_energy_with_spin_orbit_eV_per_atom": -0.483, "band_gap_with_spin_orbit_eV": 0.0, "states_at_fermi_level_with_spin_orbit_per_eV_per_atom": 0.69, "dimensions_of_bonding": 3, "is_polar": false, "nearest_neighbours_Å": {"Mg–Pt": 2.67, "La–Pt": 2.96}, "neighbours": {"La": "1 Pt at 2.96 Å and 12 Mg at 3.51 to 3.76 Å", "Mg1": "2 Pt at 2.67 Å (180° apart), 8 Mg (4 at 3.08 and 4 at 3.16 Å) and 2 La at 3.76 Å", "Mg2": "2 Pt at 2.83 Å, 8 Mg (2 at 3.00, 4 at 3.08 and 2 at 3.36 Å) and 2 La at 3.51 Å [distorted cuboctahedron]", "Mg3": "2 Pt at 2.78 Å, 6 Mg at 3.00 to 3.36 Å and 4 La (2 at 3.52 and 2 at 3.58 Å)", "Pt": "8 Mg (2 at 2.67, 4 at 2.78 and 2 at 2.83 Å) and 1 La at 2.96 Å"}, "lowest_mixture_of_other_formulas": [{"formula": "LaMg2Pt", "space_group": "Cmcm", "share_of_atoms": 0.526, "formation_energy_eV_per_atom": -0.753, "structure_is_by_analogy": true}, {"formula": "La2Mg17", "space_group": "P6_3/mmc", "share_of_atoms": 0.333, "formation_energy_eV_per_atom": -0.093, "structure_is_from": "the Materials Project"}, {"formula": "Mg3Pt", "space_group": "P6_3cm", "share_of_atoms": 0.14, "formation_energy_eV_per_atom": -0.62, "structure_is_from": "the Materials Project"}], "energy_above_that_mixture_meV_per_atom": 20}, "notes_on_the_results": {"notes": ["No lower state came from starting with parallel or opposed spins."]}, "run_times": {"relaxation_and_ground_state": ["The learned potential PET-MAD, first guess at the structure, which DFT may not use (12 atoms): 11 s on 4 vCPUs (AMD EPYC).", "Our DFT code, r²SCAN single point, 8 runs (12 atoms): from 9 s (108 k-points, light settings) to 41 s (108 k-points, spin-polarised, light settings) on 4 vCPUs (AMD EPYC), summing to 2.6 min.", "Our DFT code, r²SCAN single point, 5 runs: from 11 s (12 atoms, 320 k-points) to 27 s (24 atoms, 56 k-points, spin-polarised, light settings) on 16 vCPUs, summing to 89 s.", "Our DFT code, r²SCAN relaxation, 2 runs (12 atoms): 13 s (144 k-points, 6 steps) and 20 s (320 k-points, 5 steps) on 16 vCPUs (AMD EPYC).", "Our DFT code, r²SCAN single point with band energies (12 atoms, 168 k-points, bands at 158 k-points): 11 s on 16 vCPUs (AMD EPYC).", "Our DFT code, r²SCAN single point with density of states (12 atoms, 72 k-points, 576-point k-mesh for the density of states): 7 s on 16 vCPUs (AMD EPYC).", "Our DFT code, r²SCAN+SOC single point with density of states (12 atoms, 72 k-points, 576-point k-mesh for the density of states): 28 s on 16 vCPUs (AMD EPYC).", "Together these used 56 vCPU-minutes."]}}